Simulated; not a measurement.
{"property": "binding of a point defect to a dislocation", "host": "SiC", "host_structure": "zinc-blende", "dislocation": "30° Shockley partial", "burgers_vector": "1/6⟨112⟩, 1.78 Å long", "line": "⟨110⟩", "glide_plane": "{111}", "core": "Si core", "form": "glide set, with its core atoms paired along the line", "defect": "B in place of C", "series": ["Substitutes for C, and its vacancy, at the 30° Shockley partial (Si core) in 3C-SiC, by defect", "B in place of C at the dislocations of 3C-SiC, by dislocation"], "definition": "The defect's energy in the perfect crystal less that at its best place found at the core, each over the same cell without it, so that a positive value means attraction. The defect is defined by the atoms added and removed, and may take any shape. The main value has the Fermi level at the middle of each method's own gap, and on each side the charge that HSE06 makes stable there, among those found. The cores' own bands keep their filling.", "cell": "A periodic cell of 576 atoms, 12.3 Å long along the line, has two straight dislocations of opposite sign, joined by a ribbon of intrinsic stacking fault. Each lies 15 Å from the nearest other, and the cell was strained to cancel its mean stress, except along the line. The two cores are chemically unlike. One dislocation takes the defect.", "method": "Plane-wave PAW DFT in our DFT code, at 0 K, with no vibrations or spin–orbit coupling. Every run has a cutoff of 330 eV (the middle of its fade, and below the program's default for many elements) and Gaussian smearing of 0.01 eV. r²SCAN relaxed the structures, at its own lattice. The values in HSE06 and a dielectric-dependent r²SCAN hybrid (15.3% exact exchange, which is 1/ε∞ in r²SCAN) are single points on those. Each supercell's energy follows our DFT code's search for lower electronic states, magnetic ones included. The reference is a perfect supercell of 576 atoms with the same length along the line. Forces are under 0.02 eV/Å, at the k-point (¼, ¼, ¼). Charged cells have Kumagai and Oba's correction, with r²SCAN's static permittivity (a mean of 9.8), and the two cells are aligned by the potential at the atoms farthest from the cores. A charge counts only where our own test finds its carriers bound to the defect, and not spread through the cell or along a core. A carrier that only a hybrid's own relaxation would trap is missed.", "search": "At the core the learned potential PET-MAD made 66 relaxations, from unlike sites and from random leaps. At each charge of the main search another learned potential relaxed 43 starts. DFT relaxed 21 structures: the lowest of those and some sites picked for their strain or bonding, and at other charges its own lowest and some with a bond opened. The perfect crystal was searched likewise, with 6 in DFT.", "known_errors": "This kind of calculation missed its small check against measurements. In Si, r²SCAN binds neutral O 44% and neutral B 90% more strongly than measured, and neutral Au 53% more weakly, though measurements average over sites. A weaker check of sites, mostly against images of nitride alloys, passed with 9 of 10: in eight cases in GaN, AlN and diamond (four from one experiment) r²SCAN puts the solute on the observed side of the core, as its size alone would, and in GaN it picks the dislocation that gathers more Al, but not the one that gathers more Mg. Binding energies in other hosts, and the charge levels, are unchecked. In 15 repeats, a cell with 1.8 times the atoms changed r²SCAN's binding by 0.025 eV (3%) on average, and by up to 0.08 eV (20%) for a charged dopant in GaAs. In 5, a longer line changed it by 0.016 eV (1%) on average. In 29 random cases, two searches from different seeds, one twice as wide and neither with exchanges of atoms, gave main values within 0.05 eV in 25. For a vacancy and an interstitial in SiC they differed by 0.6 and 0.7 eV (19 and 66%). In 6 cases the energy at some charge differed by over 0.1 eV, so the other charges and the levels are less sure. On 67 bindings in 14 semiconductors, r²SCAN in VASP differed by 0.024 eV (2%) on average, and at most by 0.18 eV (43%), for Cu in InP. That leaves out five in which VASP ended in another spin state, and those in which it gave no value. In 58 tests of r²SCAN, PBEsol and RPBE on small cells, these settings gave forces within 0.5% of those at 600 eV with the default cores.", "charge": {"at_the_core": 1, "in_the_perfect_crystal": -1}, "binding_energy_eV": {"r²SCAN": 1.0, "HSE06": 1.21, "dielectric-dependent r²SCAN hybrid": 1.11}, "agreement": "All find attraction. They span 0.21 eV, or 19% of their mean size.", "by_charge": {"+3": {"r²SCAN at the core": "4 Si at 1.85–2.14 Å, 0.0 μB, but not stable while the clean core is neutral, so the core itself may hold these carriers", "r²SCAN in the perfect crystal": "leaves holes in a band"}, "+2": {"r²SCAN at the core": "4 Si at 1.85–2.13 Å, 1.0 μB, but not stable while the clean core is neutral, so the core itself may hold these carriers", "r²SCAN in the perfect crystal": "not calculated"}, "+1": {"r²SCAN at the core": "4 Si at 1.85–2.12 Å, 0.0 μB", "r²SCAN in the perfect crystal": "4 Si at 1.92–1.98 Å, 2.0 μB", "binding_eV": {"r²SCAN": 2.27, "HSE06": 2.63}}, "0": {"r²SCAN at the core": "4 Si at 1.88–1.99 Å, 1.0 μB", "r²SCAN in the perfect crystal": "4 Si at 1.92–1.99 Å, 1.0 μB", "binding_eV": {"r²SCAN": 1.17, "HSE06": 1.22}}, "−1": {"r²SCAN at the core": "4 Si at 1.90–2.00 Å, 0.0 μB", "r²SCAN in the perfect crystal": "4 Si at 1.91 Å, 0.0 μB", "binding_eV": {"r²SCAN": 0.61, "HSE06": 0.62}}}, "charge_levels": {"about": "Transitions between the charges that count, in eV above the perfect crystal's valence edge, so with no shallow, hydrogen-like ones. HSE06 has only the charges that r²SCAN makes stable, or nearly so, in or near its gap, at the core or in the crystal. The core's are given only within the window in which the clean core stays neutral, as judged by the clean array's bands and by opening a bond to trap two carriers.", "r²SCAN": {"crystal's_gap": 1.72, "in_the_perfect_crystal": {"+1/0": 0.03, "0/−1": 0.42}, "window": [0.49, 1.72], "at_the_core": {"+1/−1": 1.06}, "binding_eV_with_the_Fermi_level_at_the_window's_ends": [1.74, 0.61]}, "HSE06": {"crystal's_gap": 2.23, "in_the_perfect_crystal": {"+1/0": 0.13, "0/−1": 0.67}, "window": [0.77, 2.23], "at_the_core": {"+1/−1": 1.41}, "binding_eV_with_the_Fermi_level_at_the_window's_ends": [1.89, 0.62]}}, "by_place": {"about": "r²SCAN's binding at each unlike place that it relaxed, with the charge −1 there and in the perfect crystal.", "columns": ["x from the core's middle (Å)", "y", "the clean site's volume (% over the crystal's)", "nearest atoms", "binding (eV)"], "rows": [[-0.3, -2.7, 6.6, "4 Si at 1.90–2.00 Å", 0.61], [-0.3, -2.7, 6.5, "4 Si at 1.89–1.99 Å", 0.51], [1.6, -0.2, 6.8, "4 Si at 1.91–1.97 Å", 0.46], [-1.4, -0.2, 5.5, "4 Si at 1.91–1.96 Å", 0.32], [1.8, -0.3, -0.2, "4 Si at 1.89–1.93 Å", 0.17], [6.8, -7.8, 0.2, "4 Si at 1.91 Å", 0.04, "between the dislocations"], [0.1, 2.4, -3.0, "4 Si at 1.86–1.91 Å", -0.32]]}, "structures_in_r²SCAN": {"about": "Of the main states. Atoms are given in Å from the guest, with z along the line, and at the core y normal to {111}. The crystal's nearest neighbours are 1.89 Å apart. A Löwdin charge depends on its basis, and suits only a comparison of the two places.", "clean_core": {"period_ang": 6.16, "in_6.16_ang_of_line": {"rings_of_3_4_5_or_7_atoms": {"5": 3}, "atoms_without_their_four_usual_neighbours": {"Si bonded to 3 C and 1 Si": 2}}, "shortest_and_longest_bonds_ang": {"Si–C": [1.84, 2.0], "Si–Si": [2.37, 2.37]}, "least_and_greatest_bond_angle_deg": [91, 124]}, "at_the_core": {"ang_from_the_core's_middle": 1.6, "side": "level with its middle", "clean_site's_Voronoi_volume_percent_over_the_crystal's": -0.2, "clean_site's_neighbours": {"Si": 4}, "electron's_potential_energy_at_the_clean_site_over_the_far_atoms'_eV": -0.07, "nearest_atoms": "4 Si at 1.85–2.12 Å", "ang_off_its_site": 0.27, "host_atoms_that_moved_over_0.3_bonds": 0, "Lowdin_charge_e": -1.02, "moment_added_to_the_cell_muB": 0.0, "charge_correction_eV": 0.09, "atoms": ["B 0.00 0.00 0.00", "Si -1.55 0.87 0.50", "Si 1.10 0.68 -1.43", "Si -0.13 -1.94 -0.18", "Si 0.96 0.72 1.74", "Si -1.40 0.80 -2.36", "C 0.79 -2.52 1.40", "C 0.11 0.01 -2.99", "C 1.16 2.57 -1.22", "C -1.50 2.67 0.54", "C 2.70 0.01 1.63", "C 2.80 -0.01 -1.47", "C 0.81 -2.56 -1.70", "C -1.96 -2.50 -0.43", "C -3.11 0.04 0.84", "C 0.04 0.04 3.25", "Si 0.29 3.23 0.37", "C 1.12 2.58 1.89"]}, "in_the_perfect_crystal": {"nearest_atoms": "4 Si at 1.91 Å", "ang_off_its_site": 0.0, "host_atoms_that_moved_over_0.3_bonds": 0, "Lowdin_charge_e": -1.14, "moment_added_to_the_cell_muB": 0.0, "charge_correction_eV": 0.1, "atoms": ["B 0.00 0.00 0.00", "Si -0.90 0.64 1.56", "Si -0.90 0.64 -1.56", "Si 0.00 -1.91 0.00", "Si 1.80 0.64 0.00", "C 0.00 0.00 3.11", "C 0.00 0.00 -3.11", "C -1.80 -2.54 0.00", "C 0.90 -2.54 1.55", "C 2.70 0.00 1.55", "C 0.90 -2.54 -1.55", "C 2.70 0.00 -1.55", "C -2.70 0.00 1.56", "C 1.80 2.54 0.00", "C -0.90 2.54 1.56", "C -0.90 2.54 -1.56", "C -2.70 0.00 -1.56"]}}, "run_times": ["r²SCAN relaxation of the host alone in the dipole's cell, with a search for lower electronic states, in our DFT code (576 atoms): 290 s on 16 vCPUs (AMD EPYC).", "a search of a defect's sites and shapes, with the learned potential PET-MAD, 2 runs (576 atoms): 190 to 281 s each on 16 vCPUs (AMD EPYC, Intel Xeon).", "r²SCAN relaxation of the defect in the dipole's cell, with a search for lower electronic states, in our DFT code, 21 runs (576 atoms): 18 to 45 s each on one H100.", "relaxations with a learned potential, and not DFT, 9 runs (576 atoms): 6 to 14 s each on one shared H100.", "r²SCAN relaxation of the host after the guest has left, in the dipole's cell, with a search for lower electronic states, in our DFT code (576 atoms): 22 s on one H100.", "HSE06 single point of the defect in the dipole's cell, with a search for lower electronic states, in our DFT code, 5 runs (576 atoms): 30 to 33 s each on one H100.", "HSE06 single point of the host alone in the dipole's cell, with a search for lower electronic states, in our DFT code (576 atoms): 27 s on one H200.", "r²SCAN relaxation of carriers that the clean core traps, in the dipole's cell, with a search for lower electronic states, in our DFT code, 2 runs (576 atoms): 298 to 303 s each on 16 vCPUs (AMD EPYC).", "HSE06 single point of carriers that the clean core traps, in the dipole's cell, with a search for lower electronic states, in our DFT code (576 atoms): 28 s on one H200.", "dielectric-dependent r²SCAN hybrid single point of the defect in the dipole's cell, with a search for lower electronic states, in our DFT code (576 atoms): 38 s on one H100.", "dielectric-dependent r²SCAN hybrid single point of the host alone in the dipole's cell, with a search for lower electronic states, in our DFT code (576 atoms): 38 s on one H200.", "r²SCAN relaxation of the host alone in the perfect supercell, with a search for lower electronic states, in our DFT code (576 atoms): 245 s on 16 vCPUs (AMD EPYC).", "r²SCAN relaxation of the defect in the perfect supercell, with a search for lower electronic states, in our DFT code, 6 runs (576 atoms): 17 to 122 s each on one H100.", "HSE06 single point of the defect in the perfect supercell, with a search for lower electronic states, in our DFT code, 3 runs (576 atoms): 30 to 36 s each on one H100.", "HSE06 single point of the host alone in the perfect supercell, with a search for lower electronic states, in our DFT code (576 atoms): 29 s on one H200.", "dielectric-dependent r²SCAN hybrid single point of the defect in the perfect supercell, with a search for lower electronic states, in our DFT code (576 atoms): 38 s on one H100.", "dielectric-dependent r²SCAN hybrid single point of the host alone in the perfect supercell, with a search for lower electronic states, in our DFT code (576 atoms): 36 s on one H200."]}